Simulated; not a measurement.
{"formula": "BaTi(BO3)2", "space_group": "R-3", "property": "point defect", "of": {"defect": "Si on B's site"}, "method": {"name": "HSE06 supercell at one k-point, with the atoms held where r²SCAN left them after a search in PBEsol, and corrected for its size", "program": "VASP 6.6.1, with our DFT code for the band gap and the permittivities, and pydefect 0.10.1 for the correction"}, "notes": ["Charges from +1 to −1 were calculated, in a supercell of 80 atoms whose images lie 10.1 Å apart. There, at one mean-value k-point, away from Γ, VASP relaxed eleven defect structures with PBEsol, and then, with r²SCAN, the best at each charge that the defect held. A relaxation stops, often at its first step in the second functional, once it is predicted to gain under 4 meV more in the first or 8 meV in the second, and that gain is counted. One that runs out of steps may have up to 50 meV left. The size correction (after Kumagai and Oba) uses a static permittivity of 15.0 to 17.6 by axis.", "Only the nearest neighbours are listed, so longer bonds may be left out.", "In such a compound of Ti, HSE06's gap may be too wide as well as too narrow, and the levels' depths err with it.", "The remaining notes are on the crystal's structure and ground state.", "The gap in r²SCAN is typically 20 to 30% too narrow, by our tests."], "caution": "Some of these results are doubtful; see the notes after them.", "values": {"host_band_gap_eV": 4.24, "stable_charges": [1, 0], "further_charges_may_be_stable": true, "transition_levels": [{"charges": "+1/0", "above_valence_band_eV": 3.49, "below_conduction_band_eV": 0.74}]}, "structure": {"cell": {"a": 5.039, "c": 16.418}, "sites": [["Ba", "3a", 0, 0, 0], ["Ti", "3b", 0, 0, 0.5], ["B", "6c", 0, 0, 0.2339], ["O", "18f", 0.0239, 0.4671, 0.9035]], "relaxed_in": "r²SCAN", "starting_structure": "a measured one from the Crystallography Open Database"}, "ground_state": {"method": "r²SCAN", "program": "our DFT code", "energy_above_hull_meV_per_atom": 0, "magnetic_order": "none"}, "notes_on_the_results": {"notes": ["The perfect crystal gains by a distortion that a defect or a carrier set off in another calculation, so it is probably unstable at 0 K, and these numbers are for the undistorted form.", "VASP then ran HSE06 on two of the defect's structures and on the perfect cell, with the atoms held. Those are the states that were stable in r²SCAN or might become so, and the hybrid hasn't tested any other charge. The valence-band top is the perfect cell's highest level, moved by r²SCAN's step from its k-point to the true top, and the gap of 4.2 eV is HSE06's by our DFT code.", "As the Fermi level rises through the gap, the defect's charge goes from +1 to 0. (+1/0) lies 3.49 eV above the valence-band top and 0.74 eV below the conduction-band bottom. No negative state was found to be stable in the gap (but no starting structure put a second electron into the first one's distortion).", "Counting from the valence-band top, the study from r²SCAN's energies, in the same gap, has (+1/0) at 3.25 eV. That study's energy at a charge of 0 isn't plain r²SCAN's, whose self-interaction tends to spread a carrier. The trapped electron's energy is taken from its orbital, as calculated in the same structure without that carrier.", "At a charge of +1, it has 4 O at 1.60 to 1.74 Å, where B had 3 O at 1.37 Å, and lies 0.7 Å off the site, and one O atom has moved 0.9 Å towards the defect's site. At a charge of 0, with one unpaired electron and 94% of the atoms' spin on one Ti, it has 4 O at 1.60 to 1.74 Å, where B had 3 O at 1.37 Å, and lies 0.6 Å off the site, and 2 O atoms have moved 0.7 to 0.9 Å off their sites.", "With self-interaction taken out, the study in r²SCAN traps an electron 0.99 eV from the conduction-band bottom, at a charge of 0. Methods can differ by half an eV or more on such a carrier, even on one structure."], "on_the_method": {"known_error": "Twenty donors' levels were 0.13 eV from measured ones on average, but the eight deeper than 0.1 eV were 0.3 off and the worst 1.2."}}, "run_times": {"this_property": ["Our DFT code, r²SCAN single point (10 atoms, 81 k-points): 4 s on 4 vCPUs (Intel Xeon 6975P-C).", "Our DFT code, HSE06 single point with band energies (10 atoms, 81 k-points, bands at 1 k-point): 4.9 min on 16 vCPUs (AMD EPYC).", "Our DFT code, r²SCAN single point with band energies (10 atoms, 196 k-points, bands at 4 k-points): 7 s on 4 vCPUs (AMD EPYC).", "Our DFT code, r²SCAN DFPT Γ-point phonons, permittivity and Born charges with their ground state (10 atoms, 162 k-points, further k-points of its own for the field's response): 4 s on one H100 GPU.", "pydefect, finite-size charge corrections, 19 runs: 2 to 3 s each on 4 vCPUs (AMD EPYC), summing to 43 s.", "Its runs, timed or not, include those on the perfect crystal, and the semilocal search for the defect's structures."]}}